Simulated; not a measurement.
{"formula": "YPt9In2", "space_group": "P4/mmm", "property": "electric field gradients and quadrupole couplings", "method": {"name": "r²SCAN", "program": "our DFT code", "known_error": "These runs use's own PAW data, which differ from the ground state's."}, "notes": ["The gradients are for atoms at rest. Vzz is the tensor's principal value of largest size. A coupling is the size of eQVzz/h, for the isotope's tabulated quadrupole moment Q (Stone, IAEA, INDC(NDS)-0833, 2021). A site's number counts its element's sites in the structure's order.", "Spin–orbit coupling is left out, which can move the gradients at and beside Pt and In. In our tests it moved some heavy elements' by next to nothing, and Bi's in Bi₂Se₃ by over half."], "caution": "Some of these results are doubtful; see the notes after them.", "structure": {"cell": {"a": 4.049, "c": 12.085}, "sites": [["Y", "1a", 0, 0, 0], ["Pt", "1c", 0.5, 0.5, 0], ["Pt", "2e", 0, 0.5, 0.5], ["Pt", "2h", 0.5, 0.5, 0.3361], ["Pt", "4i", 0, 0.5, 0.172], ["In", "2g", 0, 0, 0.3369]], "relaxed_in": "r²SCAN", "starting_structure": "a calculated one from the Alexandria database"}, "values": {"sites": {"Y": {"Vzz_1e21_V_per_m2": -0.03}, "Pt1": {"Vzz_1e21_V_per_m2": -16.9, "asymmetry": 0.0, "Vzz_axis": "along c"}, "Pt2": {"Vzz_1e21_V_per_m2": -9.75, "asymmetry": 0.04, "Vzz_axis": "at right angles to c"}, "Pt3": {"Vzz_1e21_V_per_m2": -6.12, "asymmetry": 0.0, "Vzz_axis": "along c"}, "Pt4": {"Vzz_1e21_V_per_m2": -7.98, "asymmetry": 0.18, "Vzz_axis": "at right angles to c"}, "In": {"Vzz_1e21_V_per_m2": -0.26, "asymmetry": 0.0, "isotope": "115In", "quadrupole_coupling_size_MHz": 4.91, "highest_NQR_line_MHz": 0.818}}}, "ground_state": {"method": "r²SCAN", "program": "our DFT code", "energy_above_hull_meV_per_atom": 1, "magnetic_order": "none"}, "repeats": [{"of": "a calculation of field gradients", "report": ["Electric field gradients at Pt, by VASP in r²SCAN, for the crystal at rest. Vzz is the tensor's principal value of largest size, in 10²¹ V/m², and η its asymmetry. Every atom is held where it was in our DFT code's calculation of the field gradients.", "Pt1: Vzz = −21.7 along c and η = 0.", "Pt2: Vzz = −13.1 at right angles to c and η = 0.01.", "Pt3: Vzz = −9.40 along c and η = 0.", "Pt4: Vzz = −11.9 at right angles to c and η = 0.14.", "Of these sites Pt1 counts, since its gradient is the largest.", "Vzz at other sites: Y under 0.005 in size, In −0.27.", "Spin–orbit coupling is left out, which can move the gradients at and beside Pt and In.", "The number of sites follows from the structure, which the repeat holds, so it isn't checked.", "In our repeats of about 150 crystals, VASP's gradients of over 10²¹ V/m² at Os to Hg differed in size from those of our DFT code by a median 19%, and were the larger four times in five."]}], "notes_on_the_results": {"notes": ["By Löwdin's projections in our DFT code, Pt1's d orbitals hold 9.01 electrons, and dxy + dx²−y² − (dxz + dyz)/2 − dz² is +0.06, with z along the axis of Vzz; Pt2's d orbitals hold 9.02 electrons, and dxy + dx²−y² − (dxz + dyz)/2 − dz² is +0.06, with z along the axis of Vzz; Pt4's d orbitals hold 9.02 electrons, and dxy + dx²−y² − (dxz + dyz)/2 − dz² is +0.07, with z along the axis of Vzz. These counts move charge from anions to cations, so they compare only between sites with like neighbours, and to about 0.03 electron. A positive imbalance makes Vzz more positive, but uneven p orbitals, which aren't counted, often outweigh it.", "The gradient at Pt1, Pt2, Pt3 and Pt4 is what is left of large parts that cancel.", "At Y and In, a coarser mesh of k-points may change the gradient by up to a quarter, or by 0.04 × 10²¹ V/m² where it is small.", "We haven't compared a gradient at Pt1, Pt2, Pt3 and Pt4 with measurement, so the known error doesn't cover it.", "At Y the asymmetry comes out as 0.00. Only Vzz is given as a value, and it shows only that the gradient is near zero, since in a metal so small a one may be mostly the k-mesh's noise."]}, "run_times": {"this_property": ["Our DFT code, r²SCAN single point with electric field gradients (12 atoms, 968 k-points): 2.4 min on 4 vCPUs (Intel Xeon).", "Our DFT code, r²SCAN single point with electric field gradients on a coarser k-mesh as a check (12 atoms, 432 k-points): 83 s on 4 vCPUs (Intel Xeon).", "Our DFT code, r²SCAN single point (12 atoms, 432 k-points): 35 s on 4 vCPUs (AMD EPYC).", "Together these used 18 vCPU-minutes."]}}